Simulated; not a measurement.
{"formula": "Sr2(OH)2ICl", "space_group": "P3m1", "property": "spin–orbit splittings at the band edges", "method": {"name": "r²SCAN with spin–orbit coupling", "program": "dft", "known_error": "In our tests on 11 semiconductors with no atom heavier than tellurium, r²SCAN's split-off energies were typically 5% under the measured ones (in Carrier and Wei, arXiv:cond-mat/0403409), while its gaps are usually too narrow, and its spin splittings have had only one test against measurement (Sakano et al., arXiv:1205.3005)."}, "notes": ["The bands, and so the gap, were made self-consistent with spin–orbit coupling, with no atom moved.", "The remaining notes are on the crystal's structure and ground state.", "The gap in r²SCAN is typically 20 to 30% too narrow, by our tests.", "With spin–orbit coupling a gap in r²SCAN is usually too narrow, so it needn't be nearer the real one than the gap without."], "structure": {"cell": {"a": 4.219, "c": 10.709}, "sites": [["Sr", "1a", 0, 0, 0], ["Sr", "1b", "1/3", "2/3", 0.459], ["O", "1c", "2/3", "1/3", 0.4019], ["O", "1c", "2/3", "1/3", 0.9421], ["H", "1c", "2/3", "1/3", 0.3116], ["H", "1c", "2/3", "1/3", 0.8517], ["I", "1a", 0, 0, 0.6765], ["Cl", "1b", "1/3", "2/3", 0.1727]], "relaxed_in": "r²SCAN", "starting_structure": "a calculated one from the Open Quantum Materials Database"}, "values": {"r²SCAN_gap_without_the_coupling_eV": 3.84, "r²SCAN_gap_with_the_coupling_eV": 3.5, "valence_top_at": "A", "conduction_bottom_at": "Γ", "valence_spin_splitting_meV": 0, "valence_spin_splitting_coefficient_α_eV_Å": "under 0.05", "conduction_spin_splitting_meV": 0, "conduction_spin_splitting_coefficient_α_eV_Å": "under 0.05"}, "ground_state": {"method": "r²SCAN", "program": "dft", "energy_above_hull_meV_per_atom": 15, "magnetic_order": "none"}, "notes_on_the_results": {"notes": ["Without the coupling, neither edge is a threefold level that lies clear of the other bands, so no split-off energy is given.", "Spins at the valence edge: the band's two branches lie within 1 meV of each other. Near A they have no splitting that is linear in k, or one with a coefficient under 0.05 eV Å.", "Spins at the conduction edge: the band's two branches lie within 1 meV of each other. Near Γ they have no splitting that is linear in k, or one with a coefficient under 0.05 eV Å. The fit gives about 0.012, which is too small to be resolved here."]}, "run_times": {"this_property": ["r²SCAN+SOC single point with band energies (8 atoms, 72 k-points, with a search for the band edges over many further k-points): 13 s on 16 vCPUs (Intel Xeon)."]}}